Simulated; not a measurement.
{"formula": "CaAg2(SeO3)2", "space_group": "C2/m", "property": "band gap under pressure", "method": {"name": "r²SCAN, from cells of slightly less and more volume with the shape and atoms relaxed, at 0 K", "program": "dft", "known_error": "In our tests of r²SCAN on nine mostly stiff crystals without moments, the gap's dE/d ln V was on average 1.0 eV from the measured one and its dE/dP 7 meV per GPa, though a soft crystal's error per GPa can be many times that."}, "notes": ["The remaining notes are on the crystal's structure and ground state.", "r²SCAN puts Cu's and Ag's filled d levels too high, so such a compound's gap is typically 0.8 to 1.5 eV too narrow, and can close."], "caution": "Some of these results are doubtful; see the notes after them.", "structure": {"cell": {"a": 8.787, "b": 5.734, "c": 7.022, "beta": 116.57}, "sites": [["Ag", "4i", 0.1767, 0, 0.6019], ["Ca", "2a", 0, 0, 0], ["Se", "4i", 0.4219, 0, 0.2535], ["O", "4i", 0.2744, 0, 0.9989], ["O", "8j", 0.0565, 0.2702, 0.2784]], "relaxed_in": "r²SCAN", "starting_structure": "a calculated one from the Alexandria database"}, "values": {"gap_slope_with_pressure_meV_per_GPa": 74.7, "gap_slope_with_log_volume_eV": -4.31, "least_direct_gap_slope_with_log_volume_eV": -4.81, "hydrostatic_bulk_modulus_GPa": 57.7}, "ground_state": {"method": "r²SCAN", "program": "dft", "energy_above_hull_meV_per_atom": 78, "band_gap_eV": 2.65, "magnetic_order": "none"}, "notes_on_the_results": {"notes": ["With 2% less and more volume (steps of 0.02 in ln V), and the shape and atoms relaxed, the pressure changes by +1.19 and −1.12 GPa, which is a bulk modulus of 57.7 GPa. Each 1% of volume changes a by 0.76%, b by 0.39% and c by 0.33%, and the angles too.", "The r²SCAN gap changes by +89 meV when squeezed and by −83 meV when stretched, so dE/d ln V is −4.31 eV and dE/dP is 74.7 meV per GPa.", "The least direct gap changes by +99 meV when squeezed and by −93 meV when stretched, so its dE/d ln V is −4.81 eV and its dE/dP is 83.4 meV per GPa.", "In this method a strain lowers the structure's energy, so it is mechanically unstable, and these results are for it with its symmetry kept."]}, "run_times": {"this_property": ["r²SCAN relaxation in a fixed cell, 9 runs (11 atoms, 245 k-points): from 7 s (2 steps) to 24 s (6 steps) on 16 vCPUs (AMD EPYC), summing to 2.4 min.", "r²SCAN single point with band energies, 3 runs (11 atoms, 60 k-points): from 11 s (bands at 43 k-points) to 13 s (bands at 66 k-points) on 4 vCPUs (AMD EPYC), summing to 37 s.", "Together these used 41 vCPU-minutes."]}}